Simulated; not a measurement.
{"formula": "BaMn(CO3)2", "space_group": "R-3", "property": "magnetic ground state among collinear orders", "method": {"name": "r²SCAN+U (U = 1.7 eV on Mn)", "program": "dft", "known_error": "On oxides and halides with a U in our tests, it told rightly whether a magnet has a net moment or is an antiferromagnet in 158 of 184, missed measured ordered moments by 0.3 μB on average, and gave an order to 10 of 11 that really have none. Its competing phases and elements may have used one too. Put on one zero, their energies agreed within 0.13 meV per atom in nine of ten, but about one magnetic run in fifty ended in another state."}, "notes": ["The moments are spins alone, and a site's is that within a sphere whose radius is about 0.4 of its atom's shortest bond.", "In our tests on oxides of divalent Mn or Ni, the gap in r²SCAN with a U was mostly too narrow, by up to 1.8 eV.", "The nearest spins form triangles, whose three spins can't all be opposed. So a non-collinear order, which this search leaves out, may be lower."], "caution": "Some of these results are doubtful; see the notes after them.", "values": {"magnetic_order": "antiferromagnetic", "kind_of_order_is_decided_in_this_method": true, "net_moment_μB_per_formula_unit": 0.0, "site_moments_μB": {"Mn": [4.27, -4.27]}, "list_of_orders": [{"order": "the ground state's order (spins opposed in 2/3 of the Mn–Mn pairs at 5.10 Å and 1/3 at 6.47 Å)", "energy_meV_per_magnetic_atom": -8.0}, {"order": "spins opposed in 2/3 of the Mn–Mn pairs at 5.10 Å and 2/3 at 6.47 Å", "energy_meV_per_magnetic_atom": -8.0}, {"order": "parallel spins", "energy_meV_per_magnetic_atom": 0}, {"order": "spins opposed in none of the Mn–Mn pairs at 5.10 Å and all at 6.47 Å", "energy_meV_per_magnetic_atom": 0.0}]}, "structure": {"cell": {"a": 5.103, "c": 17.265}, "sites": [["Ba", "3a", 0, 0, 0], ["Mn", "3b", 0, 0, 0.5], ["C", "6c", 0, 0, 0.2417], ["O", "18f", 0.0484, 0.4738, 0.9103]], "relaxed_in": "r²SCAN+U (U = 1.7 eV on Mn)", "starting_structure": "a calculated one from the Open Quantum Materials Database"}, "ground_state": {"method": "r²SCAN+U", "program": "dft", "energy_above_hull_meV_per_atom": 15}, "notes_on_the_results": {"notes": ["By their coarse meshes of k-points, the list's energies can be several meV off.", "Spins are opposed in 2/3 of the Mn–Mn pairs at 5.10 Å and in 1/3 at 6.47 Å. The spins form alternating (101) layers, 4.3 Å apart.", "This is the lowest state found from four collinear starts. The list's distances and energies, per Mn, are from rougher runs with fewer k-points, on the structure relaxed from parallel spins. With the full k-points, and relaxed only where that promised a gain, this state lies 8.0 meV per Mn below parallel spins. Relaxing this order promised next to no gain, so its structure is the one to which the parallel start relaxed."]}}